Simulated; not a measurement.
{"formula": "Mn5GeSi2", "space_group": "Amm2", "property": "magnetocrystalline anisotropy and orbital moments", "method": {"name": "r²SCAN with spin–orbit coupling, in the projected form, by second variation, summed by tetrahedra, without the spins' canting", "program": "dft", "known_error": "On 20 ferromagnetic metals in our tests, given their measured structures and orders, it had the measured easy direction for 16 and the anisotropy constant within a factor of two for 10, but another order can reverse its sign. r²SCAN has no unique form for spins that can tilt. On 60 random magnets with small cells, in the DFT code but with smearing, older PAW data and coarser k-meshes, the spin–orbit part in its multicollinear form, which we trust less, differed from the projected form's by a median of 21%, and had the other sign for 6."}, "notes": ["The anisotropy field is 2K/M, the magnetic hardness is √(K/μ₀M²), and the bound on the energy product is for a coercivity as large as that field.", "The anisotropy is for 0 K, and includes the dipolar energy. We haven't tested the orbital moments against measurements.", "An element's sites are numbered as they come in the structure.", "The remaining notes are on the crystal's structure and ground state.", "r²SCAN can give a metal moments that are too large, or that the real one lacks, and can choose the wrong order.", "r²SCAN's large moments on Mn made several metals' volumes over 5% too large in our tests."], "structure": {"cell": {"a": 4.881, "b": 12.17, "c": 7.033}, "sites": [["Mn", "2a", 0, 0, 0.0072], ["Mn", "2b", 0.5, 0, 0.5], ["Mn", "4d", 0, 0.1183, 0.3792], ["Mn", "4e", 0.5, 0.1208, 0.1332], ["Mn", "8f", 0.253, 0.1649, 0.7528], ["Ge", "4d", 0, 0.1992, 0.0558], ["Si", "2a", 0, 0, 0.6557], ["Si", "2b", 0.5, 0, 0.8557], ["Si", "4e", 0.5, 0.1988, 0.4518]], "relaxed_in": "r²SCAN", "starting_structure": "a calculated one from the Materials Project"}, "values": {"anisotropy_constant_MJ_per_m3": 0.32, "anisotropy_energy_meV_per_magnetic_atom": 0.041, "easy_axis": "a", "hard_axis": "c", "direction_is_clear_of_the_k_point_error": true, "anisotropy_field_T": 0.5, "magnetic_hardness_parameter": 0.39, "bound_on_the_energy_product_kJ_per_m3": 436, "spin_magnetisation_T": 1.6, "orbital_moments_μB": {"spins along a": {"Mn1": 0.017, "Mn2": 0.017, "Mn3": 0.017, "Mn4": 0.018, "Mn5": 0.023}, "spins along b": {"Mn1": 0.011, "Mn2": 0.011, "Mn3": 0.014, "Mn4": 0.015, "Mn5": 0.018}}}, "ground_state": {"method": "r²SCAN", "program": "dft", "energy_above_hull_meV_per_atom": 9, "magnetic_order": "ferromagnetic"}, "notes_on_the_results": {"notes": ["Spin–orbit coupling is added to the collinear state by second variation. In r²SCAN the spin moments within atomic spheres are Mn1 3.29, Mn2 3.29, Mn3 3.32, Mn4 3.31, Mn5 2.43, Ge −0.16, Si1 −0.18, Si2 −0.18, Si3 −0.18 μB.", "The easiest direction is a. Spins along b cost 0.041 meV per magnetic atom more, and along c, the hardest, 0.045. The barrier between the first two is K = 0.316 MJ/m³, to within about 0.016 from the k-points and how they are summed.", "In meV per magnetic atom, the energy along b less that along a is made of +0.0220 from spin–orbit coupling in second variation with smearing, +0.0019 from removing the smearing and +0.0174 from the dipolar fields between the atoms (without a sample's shape). Half the change in each element's spin–orbit energy is Mn +0.0307, Ge −0.0081, Si −0.0008. That splits what two elements cause together equally between them, and would add up to the first part if second order were exact.", "Orbital moments are means over a site's atoms, projected on orthogonalised (Löwdin) atomic orbitals, in second variation, and positive where parallel to the atom's spin.", "The dipolar part is summed over the spin density of the run without spin–orbit coupling. It leaves out each atom's field on itself, taking an atom to be all the points that lie nearest to it. With touching spheres as the atoms, it would be +0.0177 meV per magnetic atom, in place of +0.0174.", "In its projected form, r²SCAN sees the spin density only along the direction that is being tested, so a tilt of the spins away from that direction has no exchange field. Symmetry lets the spins cant when they lie along some of these directions. The projected form leaves out the energy of that canting, which can exceed the whole anisotropy, and reverse its sign.", "The finest k-mesh has 1,728 points. The directions' energies are summed on it by tetrahedra, which have no smearing but converge more slowly with the k-mesh. The density, the spin and orbital moments and the elements' shares have a Gaussian smearing of 0.1 eV. The PAW data and the cutoff, of 528 eV, are the defaults of the DFT code."]}, "run_times": {"this_property": ["r²SCAN single point (16 atoms, 216 k-points, spin-polarised): 56 s on 8 vCPUs (Intel Xeon).", "NumPy and SciPy, dipolar sum over the spin density: 9 s on 8 vCPUs (Intel Xeon).", "r²SCAN single point with force-theorem magnetic anisotropy, continued from the converged state (16 atoms, 216 k-points, 1,728-point k-mesh for the non-self-consistent bands, spin-polarised): 12 min on 8 vCPUs (Intel Xeon).", "Together these used 1.8 vCPU-hours."]}}